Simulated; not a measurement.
{"step": "a step that breaks O266–H268 and forms O259–H268, which the search gave in place of Ga• + HF → Ga–F + H", "site": "a dangling bond on Ga, backed by three N", "place": "0.6 Å into the Al₀.₂₅Ga₀.₇₅N from interface 1, the metal face, (0001), of Al₀.₂₅Ga₀.₇₅N under SiO₂", "stack": "SiO₂ on the polar faces of Al₀.₂₅Ga₀.₇₅N", "model": "The clean cell has 266 atoms and is 11.5 × 11.5 Å in the plane. It repeats 12 Å of Al₀.₂₅Ga₀.₇₅N and 13 Å of amorphous SiO₂, with no vacuum. In the plane the Al₀.₂₅Ga₀.₇₅N has r²SCAN's lattice constant of GaN (a = 3.184 Å). About a quarter of each plane's cations are Al, at random, but its band edges are an ordered alloy's. The film is one small, fully bonded network of about 2.3 g/cm³, which stands in for the glass. Interface 1 has nine Ga–O and three Al–O bonds to the film. Interface 2 has seven N–Si and four N–Ga bonds to the film, with four Ga atoms in the film beside it. Both faces' bonding was chosen by counting electrons, to fill every bond and to offset the crystal's polarisation. The cell has one threefold Al atom and three threefold O atoms. The cell began with the bonds of a model of SiO₂ on the polar faces of GaN. That is one of 48 networks that were annealed by switching bonds under a model of springs, with six H atoms on chosen sorts of site. The learned potential PET-MAD relaxed the lowest, and r²SCAN chose among eight for a low energy, a clean gap, a small field in the channel and a usual density. The cell was aged until 47 anneals and pushes with PET-MAD proposed nothing that r²SCAN put 0.01 eV lower. r²SCAN then relaxed its atoms and its period. A real interface has many local structures, and this is only one.", "method": "Plane-wave PAW DFT in our DFT code, with waves that fade out about a cutoff of 510 eV and end at 561, the one k-point (¼, ¼, ¼) and 0.01 eV of Gaussian smearing. A model of springs sketched routes for this step, with its possible partners and the sides from which they meet. PET-MAD and another learned potential followed those, and proposed 8 routes. The meta-GGA r²SCAN took a single point at each one's top, and relaxed the ends of each, with all atoms free in a fixed lattice. It ran a climbing-image nudged elastic band of five inner images on 1 of them. The screened hybrid HSE06 then relaxed that route's ends and band again. The values in the double range-separated hybrid HISS and the long-range corrected hybrid LC-ωPBE are single points on HSE06's structures. The values in r²SCAN+rVV10 and the GGA RPBE are single points on r²SCAN's structures. The periodic images of each stage's fitted dipole are removed by this study's own model of layered dielectrics. Every functional's start, top and end were solved with a search for lower electronic states. This is one step at one site of one model, and another mechanism can be lower. The energies have no vibrations, tunnelling or temperature.", "known_errors": "Against 10 measured activation energies of H₂'s reaction with dangling bonds and of the H's loss, with zero-point terms, HSE06 was 0.35 eV off on average (16% of their size). That missed our marks, but beat predicting no change between like cases. The others' mean misses were: HISS 0.36 eV (17%), r²SCAN 0.39 eV (18%). At the Si and Ge of a channel, its barriers counted from H₂ in the gas were on average 0.33 eV too low (21%), and its energies to free an H atom 0.48 eV too high (18%). Some of the measured barriers count from H₂ dissolved in the oxide, which could move that first error by 0.1 eV (6%) either way. Those are all in Si, SiGe, SiC or SiO₂, and no other material's, passivant's or step's energy was checked. In 162 cases drawn at random, a wider search from another seed found a top over 0.1 eV lower in r²SCAN for 11, by up to 1.05 eV (65% of its barrier). In 124 cases, VASP's r²SCAN barrier on the same structures differed by 0.01 eV on average (0.9%). A site alone was relaxed once from the clean stack's structure, with no search for lower forms. ", "notes": ["The path was begun for the named step, so a more direct one between these ends can be much lower.", "In HSE06 and r²SCAN the step between the relaxed ends differs from its name, as F267–H268 is parted at both ends.", "In HSE06 and r²SCAN the H that is given off ends bonded to O259, and not as a free atom.", "In r²SCAN the path passes a well of at least 0.23 eV, so it is more than one step, and only one of its tops was climbed.", "In r²SCAN another route's start, with the reactants placed otherwise, lies 0.20 eV under this one's, so the barrier from there is that much higher."], "conventions": "The reaction energy is the end's less the start's. Each is this route's own local minimum, with the reactants or the products side by side, and their lowest form can lie well under it. Atoms keep their numbers in the clean stack, but for added ones and the site's own H, which follow those, and z runs across the layers. Each near atom is given in one periodic image, so a bond may cross the cell's edge. An IAO charge is an atom's charge in our DFT code's intrinsic atomic orbitals.", "bonds_in_HSE06": {"broken": ["O266–H268"], "formed": ["O259–H268"]}, "barrier_eV": {"HSE06": 1.21, "HISS": 1.35, "LC-ωPBE": 1.33, "r²SCAN": 1.01, "r²SCAN+rVV10": 1.0, "RPBE": 0.96}, "reverse_barrier_eV": {"HSE06": 0.75, "HISS": 0.93, "LC-ωPBE": 0.92, "r²SCAN": 0.57, "r²SCAN+rVV10": 0.55, "RPBE": 0.41}, "reaction_energy_eV": {"HSE06": 0.46, "HISS": 0.42, "LC-ωPBE": 0.41, "r²SCAN": 0.45, "r²SCAN+rVV10": 0.45, "RPBE": 0.55}, "eV over the neutral dangling bond alone and HF in the gas": {"start": {"HSE06": -0.83, "HISS": -1.05, "LC-ωPBE": -1.0, "r²SCAN": -1.02, "r²SCAN+rVV10": -1.17, "RPBE": -0.2}, "top": {"HSE06": 0.38, "HISS": 0.3, "LC-ωPBE": 0.33, "r²SCAN": -0.01, "r²SCAN+rVV10": -0.18, "RPBE": 0.75}, "end": {"HSE06": -0.37, "HISS": -0.63, "LC-ωPBE": -0.6, "r²SCAN": -0.58, "r²SCAN+rVV10": -0.73, "RPBE": 0.34}}, "eV over the neutral passivated site alone and a free H atom": {"start": {"HSE06": -1.48, "HISS": -1.52, "LC-ωPBE": -1.42, "r²SCAN": -1.53, "r²SCAN+rVV10": -1.57, "RPBE": -1.28}, "top": {"HSE06": -0.27, "HISS": -0.17, "LC-ωPBE": -0.09, "r²SCAN": -0.52, "r²SCAN+rVV10": -0.58, "RPBE": -0.33}, "end": {"HSE06": -1.01, "HISS": -1.09, "LC-ωPBE": -1.01, "r²SCAN": -1.08, "r²SCAN+rVV10": -1.13, "RPBE": -0.74}}, "reaction_energy_between_the_separated_parts_eV": {"HSE06": 0.65, "HISS": 0.47, "LC-ωPBE": 0.42, "r²SCAN": 0.5, "r²SCAN+rVV10": 0.4, "RPBE": 1.08}, "agreement_of_the_functionals": {"spread_of_the_barrier": "0.39 eV, or 32% of HSE06's barrier", "all_give_the_reaction_energy_one_sign": true}, "paths": {"HSE06": {"distance_along_it_angstrom": [0.0, 1.9, 3.39, 4.99, 6.44, 8.02, 9.82], "uncorrected_energy_eV": [0.0, 0.25, 0.62, 1.21, 0.64, 0.62, 0.47], "lengths_angstrom": {"Ga138–F267": [3.35, 2.96, 2.64, 2.62, 2.61, 2.52, 3.68], "O259–H268": [3.28, 3.28, 2.85, 2.35, 1.01, 1.0, 1.0], "O266–H268": [1.04, 1.04, 1.0, 2.31, 2.72, 2.75, 2.76], "F267–H268": [1.43, 1.41, 2.07, 2.59, 3.49, 3.44, 4.26]}}, "r²SCAN": {"distance_along_it_angstrom": [0.0, 2.75, 5.0, 6.5, 8.55, 10.37, 12.56], "uncorrected_energy_eV": [0.0, 0.38, 1.01, 0.62, 0.85, 0.57, 0.45], "lengths_angstrom": {"Ga138–F267": [3.36, 2.95, 2.85, 2.64, 2.54, 2.57, 3.71], "O259–H268": [3.3, 3.47, 2.89, 2.65, 1.31, 1.01, 1.01], "O266–H268": [1.05, 1.31, 2.21, 1.06, 2.69, 2.75, 2.75], "F267–H268": [1.42, 1.08, 1.86, 2.36, 2.99, 3.47, 4.25]}}}, "hydrogen's_vibrations_in_r²SCAN": {"moving_atoms_with_all_others_held": ["H268"], "harmonic_modes_per_cm": {"start": [913, 1322, 2300], "top": ["179i", 347, 1101], "end": [608, 1187, 2858]}, "zero_point_energy_to_add_eV": {"barrier": {"H": -0.191, "D": -0.135}, "reverse_barrier": {"H": -0.199, "D": -0.141}, "reaction_energy": {"H": 0.007, "D": 0.005}}}, "rates": {"about": "Estimates as (kT/h) exp(−barrier/kT), with any zero-point term above, and with no entropy or tunnelling. They are for atoms that already lie as at that end, so the supply of a reactant isn't in them. A barrier under 0.15 eV has none, nor has a path with no top between its ends, or an end that is held or that lies over a dip. The isotope ratio is from the harmonic partition functions of the modes above. An error of 0.1 eV is a factor of 18 at 125 °C, and of 6 at 400 °C.", "forward at 125 °C": {"log10_per_second": {"HSE06": 0.0, "HISS": -1.8, "LC-ωPBE": -1.5, "r²SCAN": 2.6, "r²SCAN+rVV10": 2.7, "RPBE": 3.2}, "spread_in_decades": 5.0, "rate_over_that_with_D_for_every_moving_H": 4.4}, "forward at 400 °C": {"log10_per_second": {"HSE06": 5.5, "HISS": 4.5, "LC-ωPBE": 4.6, "r²SCAN": 7.0, "r²SCAN+rVV10": 7.1, "RPBE": 7.4}, "spread_in_decades": 2.9, "rate_over_that_with_D_for_every_moving_H": 2.3}, "reverse at 125 °C": {"log10_per_second": {"HSE06": 5.9, "HISS": 3.7, "LC-ωPBE": 3.8, "r²SCAN": 8.2, "r²SCAN+rVV10": 8.5, "RPBE": 10.2}, "spread_in_decades": 6.5, "rate_over_that_with_D_for_every_moving_H": 5.0}, "reverse at 400 °C": {"log10_per_second": {"HSE06": 9.0, "HISS": 7.7, "LC-ωPBE": 7.7, "r²SCAN": 10.4, "r²SCAN+rVV10": 10.5, "RPBE": 11.6}, "spread_in_decades": 3.9, "rate_over_that_with_D_for_every_moving_H": 2.6}}, "electrons_in_HSE06": {"gap of Al₀.₂₅Ga₀.₇₅N, eV": 3.72, "start": {"iao_charges": {"F267": -0.51, "H268": 0.43, "Ga138": 0.59}, "hirshfeld_spins": {"Ga138": 0.53}, "localised orbitals over the valence edge of Al₀.₂₅Ga₀.₇₅N": [{"eV": 2.36, "spin": "up", "filling": 1.0, "largest_shares": {"Ga138": 0.5, "N124": 0.09, "N122": 0.08, "N125": 0.08}}]}, "top": {"iao_charges": {"F267": -0.52, "H268": 0.14, "Ga138": 0.83}, "hirshfeld_spins": {"H268": 0.46, "Ga138": 0.16, "N125": 0.09}, "localised orbitals over the valence edge of Al₀.₂₅Ga₀.₇₅N": [{"eV": 1.6, "spin": "down", "filling": 0.0, "largest_shares": {"H268": 0.51, "Ga138": 0.1, "N125": 0.09}}]}, "end": {"iao_charges": {"F267": -0.54, "H268": 0.37, "Ga138": 0.58}, "hirshfeld_spins": {"Ga138": 0.46, "H268": 0.09, "N125": 0.08}, "localised orbitals over the valence edge of Al₀.₂₅Ga₀.₇₅N": [{"eV": 1.88, "spin": "up", "filling": 1.0, "largest_shares": {"Ga138": 0.35, "H268": 0.2, "N125": 0.09, "N124": 0.07}}, {"eV": 3.92, "spin": "down", "filling": 0.0, "largest_shares": {"Ga138": 0.28, "H268": 0.16, "N125": 0.07, "N124": 0.05}}]}}, "ends_in_HSE06": {"start": [{"atom": "F267", "bonds_angstrom": {"Ga137": 1.855}}, {"atom": "H268", "bonds_angstrom": {"O266": 1.037}}, {"atom": "Ga138", "bonds_angstrom": {"N122": 1.996, "N124": 1.999, "N125": 2.031}, "bond_angles_degrees": [105.0, 106.6, 109.9]}], "end": [{"atom": "F267", "bonds_angstrom": {"Ga137": 1.776}}, {"atom": "H268", "bonds_angstrom": {"O259": 0.995}}, {"atom": "Ga138", "bonds_angstrom": {"N124": 1.962, "N122": 1.971, "N125": 2.023}, "bond_angles_degrees": [106.4, 108.9, 111.2]}]}, "near_atoms_in_HSE06_angstrom": {"start": {"H268": [0.27, -2.23, 1.14], "Ga138": [-0.34, -0.28, -1.51], "O266": [0.7, -1.59, 1.83], "O259": [0.14, 0.97, 1.9], "F267": [0.03, -3.19, 0.11], "Si198": [-0.3, -0.41, 2.58], "N125": [0.11, 1.58, -2.17], "O229": [2.0, 2.07, 0.42], "O151": [2.42, -1.92, -0.07], "N124": [0.99, -1.52, -2.36], "Si197": [1.3, 2.15, 1.86], "N122": [-2.11, -0.86, -2.23], "Si191": [2.43, -1.83, 1.5], "Ga143": [1.89, 2.07, -1.42], "O226": [-1.8, -0.96, 2.46], "O152": [-3.15, 1.0, 0.03], "Ga140": [2.75, -1.07, -1.67], "Ga137": [0.54, -3.25, -1.67], "Ga148": [-3.38, 0.51, -1.7], "Al136": [-2.58, -2.63, -1.72], "O219": [0.49, 3.51, 2.06], "O245": [2.75, -3.06, 2.45], "N121": [-1.22, -3.8, -2.37], "Ga107": [-2.07, -0.77, -4.19], "O153": [-2.88, -3.19, -0.1], "N132": [1.82, -4.63, -2.18], "O154": [-0.03, 5.08, 0.02]}, "top, those over 0.1 Å from the start": {"H268": [0.0, 0.0, 0.0], "Ga138": [-0.29, -0.31, -1.79], "O266": [0.71, -1.23, 1.82], "O259": [-0.1, 1.21, 2.01], "F267": [-0.9, -2.4, -0.35], "Si198": [-0.33, -0.29, 2.61], "O229": [1.91, 1.87, 0.43], "O151": [2.12, -2.11, -0.14], "Si197": [1.15, 2.26, 1.8], "Si191": [2.2, -1.79, 1.44], "O226": [-1.85, -0.82, 2.48], "Al136": [-2.36, -2.74, -1.49], "O219": [0.48, 3.71, 1.55], "O245": [2.54, -2.99, 2.46], "N121": [-1.08, -3.92, -2.33], "O153": [-3.22, -3.9, -0.23], "N132": [1.91, -4.6, -2.13], "O154": [-0.48, 5.43, -0.15]}, "end, those over 0.1 Å from the start": {"H268": [-0.04, 0.67, 0.71], "O266": [0.84, -1.55, 2.1], "O259": [0.08, 0.87, 1.67], "F267": [0.11, -3.55, 0.06], "Si198": [-0.27, -0.55, 2.61], "Si191": [2.35, -1.87, 1.54], "O226": [-1.78, -1.05, 2.48], "O219": [0.41, 3.42, 2.09], "O245": [2.78, -3.15, 2.41], "O154": [0.02, 4.94, 0.03]}}, "other_routes_in_r²SCAN": ["Its end relaxed to quite another structure.", "Its start relaxed to quite another structure.", "Its end relaxed to quite another structure.", "Its end relaxed to quite another structure.", "Its end relaxed to quite another structure."], "run_times": ["r²SCAN relaxation in our DFT code (266 atoms): 43 s on 16 vCPUs (AMD EPYC).", "r²SCAN single point with a search for lower states in our DFT code, 2 runs (265 to 266 atoms): 146 to 348 s each on 16 vCPUs (AMD EPYC, Intel Xeon).", "sketches of the reaction's routes from a model of springs: 4 s on 2 vCPUs (AMD EPYC).", "searches for saddles and their ends with a learned potential, and not DFT (267 atoms): 82 s on one shared H100.", "r²SCAN single point in our DFT code, 8 runs (267 atoms): 91 to 257 s each on 16 vCPUs (AMD EPYC, AMD EPYC 9755, AMD EPYC 9R45, Intel Xeon, Intel Xeon 6975P-C).", "r²SCAN relaxation of a reaction's end in our DFT code, 17 runs (265 to 267 atoms): 151 to 1,580 s each on 16 vCPUs (AMD EPYC, AMD EPYC 9755, Intel Xeon).", "search of the reaction's routes with the learned potential PET-MAD (267 atoms): 1,296 s on 16 vCPUs (AMD EPYC).", "r²SCAN elastic band in our DFT code (267 atoms): 3,202 s on 32 vCPUs (Intel Xeon).", "r²SCAN single point with a search for lower states in our DFT code, 4 runs (266 to 267 atoms): 13 to 20 s each on one H100.", "r²SCAN relaxation of a reaction's end in our DFT code (266 atoms): 16 s on one H100.", "HSE06 relaxation in our DFT code (266 atoms): 25 s on one H100.", "HSE06 single point with a search for lower states in our DFT code (266 atoms): 35 s on one H200.", "HSE06 relaxation of a reaction's end in our DFT code, 4 runs (265 to 267 atoms): 18 to 28 s each on one H100.", "HSE06 elastic band in our DFT code (267 atoms): 362 s on one H100.", "HSE06 single point with a search for lower states in our DFT code, 5 runs (265 to 267 atoms): 37 to 55 s each on one H100.", "HISS single point with a search for lower states in our DFT code, 6 runs (265 to 267 atoms): 52 to 73 s each on one H100.", "RPBE single point with a search for lower states in our DFT code, 4 runs (266 to 267 atoms): 12 to 16 s each on one H100.", "RPBE single point with a search for lower states in our DFT code, 2 runs (265 to 266 atoms): 142 to 155 s each on 16 vCPUs (AMD EPYC).", "r²SCAN+rVV10 single point with a search for lower states in our DFT code, 4 runs (266 to 267 atoms): 13 to 21 s each on one H100.", "r²SCAN+rVV10 single point with a search for lower states in our DFT code, 2 runs (265 to 266 atoms): 160 to 279 s each on 16 vCPUs (AMD EPYC, Intel Xeon).", "LC-ωPBE single point with a search for lower states in our DFT code, 5 runs (265 to 267 atoms): 73 to 84 s each on one H100.", "LC-ωPBE single point with a search for lower states in our DFT code (266 atoms): 67 s on one H200.", "r²SCAN displacements of hydrogen in our DFT code, 3 runs (267 atoms): 572 to 1,410 s each on 16 vCPUs (Intel Xeon)."]}